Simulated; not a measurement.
{"formula": "Ti3Fe2Ga3", "space_group": "P-62m", "property": "Bader charges", "method": {"name": "r²SCAN, with Bader's analysis of the density", "program": "our DFT code", "known_error": "In our tests on over 100 crystals, our DFT code's and VASP's mean charges of an element differed by 0.01 e in the median, and by about 0.3 e at most, in perchlorates, where our DFT code's match a calculation with all the electrons."}, "notes": ["A Bader charge is not an oxidation state: in a salt it's usually smaller, and in an alloy it also counts how the atoms share the space.", "Our own script averages the atoms' charges, and gives any maximum of the density on a bond between two like atoms of a non-metal or metalloid to those atoms.", "Electrons between the atoms, as in an electride, count as an atom's unless the density has a maximum there.", "The remaining notes are on the crystal's structure and ground state.", "r²SCAN puts the magnetic metals Cr, Fe and Co too low in energy beside many of their compounds, so one that has been made can seem unstable, most of all where that element is among its competing phases.", "r²SCAN can give a metal moments that are too large, or that the real one lacks, and can choose the wrong order."], "structure": {"cell": {"a": 6.645, "c": 3.067}, "sites": [["Ti", "3f", 0.4202, 0, 0], ["Fe", "2d", "1/3", "2/3", 0.5], ["Ga", "3g", 0.7652, 0, 0.5]], "relaxed_in": "r²SCAN", "starting_structure": "a calculated one, made by putting other elements into a structure from the Materials Project or the Crystallography Open Database and relaxing it with the learned potential PET-OMat"}, "values": {"mean_charges_e": {"Ti": 1.24, "Fe": -1.02, "Ga": -0.56}, "mean_basin_volumes_Å3": {"Ti": 10.5, "Fe": 15.8, "Ga": 18.1}}, "ground_state": {"method": "r²SCAN", "program": "our DFT code", "energy_above_hull_meV_per_atom": 88, "magnetic_order": "ferrimagnetic"}, "run_times": {"this_property": ["Our DFT code, r²SCAN single point with Bader charges (8 atoms, 1,024 k-points, spin-polarised): 3.0 min on 4 vCPUs (AMD EPYC)."]}}